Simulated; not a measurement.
{"material": "P4₂/mnm MgF₂(110) on Fm-3m NbN(100)", "what": "A dielectric film's permittivity, and the inverse capacitance of its ideal interface, calculated in r²SCAN+rVV10", "check_against_measurements": "The interface capacitance from this method failed its check against measurements, so it is only an ideal, abrupt interface's and shouldn't be taken for a real device's. On six measured capacitors it did worse than guessing, being about 60 m²/F too low for two of amorphous Al₂O₃, for which sapphire stood in, and from 7 too low to 9 too high for the others. The permittivities were far better than guessing, but also missed the bars that were set beforehand: the static one through a few crystals with soft modes, and the electronic one narrowly.", "cell": {"method": "Both lattices are from r²SCAN+rVV10 in VASP, and the electrode is strained to fit the film. This is the pair's smallest fit, whose faces needn't be those that would grow. The learned potential PET-MAD, with D3's dispersion, relaxed 32 placings and chose the endings and how the two lie. r²SCAN+rVV10 in our DFT code then relaxed the stack to 0.01 eV/Å, within any symmetry that it nearly had, and with the electrode's last 3 Å held where that potential left it. The DFT runs have no spin. It wasn't searched for unstable modes, and nothing tests whether the two would react.", "film": {"bulk_lattice_lengths_A": [4.586, 4.586, 3.027], "atoms": 42, "thickness_between_outer_atoms_A": 22.2, "plane_at_the_interface_before_relaxing": "1 F"}, "electrode": {"bulk_lattice_lengths_A": [4.404, 4.404, 4.404], "atoms": 20, "thickness_between_outer_atoms_A": 9.2, "plane_at_the_interface_before_relaxing": "2 Nb and 2 N", "strain_in_the_plane": "+4.1% and −2.8%"}, "shortest_distance_across": "2.25 Å, from the electrode's Nb to the film's F"}, "definitions": "The permittivity is along the film's normal. For a film of thickness t, 1/C per area is t/(ε ε₀) plus this one interface's inverse capacitance, and a capacitor's other interface adds its own. t counts from where the film would begin if all its atoms had the density of its middle, and each Å by which that plane is moved into the film adds 11.29/ε m²/F. A negative value only means that the film acts thinner than t. The added oxide thickness is the same quantity in Å of SiO₂. The electrode's imperfect screening is included. A small part of that, the Fermi level's rise within its bands, was worked out from its levels outside the program. Here t counts from 1.54 Å above the electrode's highest atom. Our DFT code's own output counts t from the input's dielectric_boundary, midway between the two sides, and lacks that small part, so it prints another value.", "with_relaxed_ions": {"method": "r²SCAN+rVV10, on 9×4 k-points with 0.15 eV of Gaussian smearing. A charged sheet over the film draws in 3×10¹² electrons per cm², and the values come from a straight line through the potential's change in the film. The ions relax in its field, at 0 K, with the film free along its normal and in shear but clamped in its plane. Constant forces cancel those that the first relaxation left.", "program": "Our DFT code (PAW, 500 eV)", "known_error": "The permittivity was a median of 4% from measurements at room temperature, on 39 crystals, but four of the five measured above 30 came out 18 to 110% too high. The inverse capacitance failed its check, and in trials on about 40 stacks a thicker film, a tighter relaxation or an electrode's finer k-mesh moved it by up to 0.8 m²/F, but for one that then fell into another structure.", "errors_from_the_lines_bend_and_any_leak_alone": {"permittivity": 0.02, "inverse_capacitance_m2_per_F": 0.1}, "static_permittivity": 5.39, "inverse_interface_capacitance_m2_per_F": -3.9, "added_oxide_thickness_A": -1.3}, "with_frozen_ions": {"method": "r²SCAN+rVV10, on 9×4 k-points with 0.15 eV of Gaussian smearing. A charged sheet over the film draws in 3×10¹² electrons per cm², and the values come from a straight line through the potential's change in the film. The ions are frozen.", "program": "Our DFT code (PAW, 500 eV)", "known_error": "The permittivity was 5% too high on average, against 36 measured crystals. This inverse capacitance wasn't compared with measurements. A k-mesh twice as fine moved it by up to 0.3 m²/F on ten electrodes. VASP repeated it within 0.5 on five of the six stacks that had a value in both codes.", "errors_from_the_lines_bend_and_any_leak_alone": {"permittivity": 0.003, "inverse_capacitance_m2_per_F": 0.1}, "electronic_permittivity": 1.96, "inverse_interface_capacitance_m2_per_F": -1.7, "added_oxide_thickness_A": -0.6}, "bulk_crystal": {"method": "The dielectric response of the film's bulk crystal in r²SCAN+rVV10, along the film's normal, at 0 K and in a fixed cell", "program": "our DFT code", "known_error": "Against measurements, the electronic value was 5% too high on average (41 crystals). The static one was a median of 5% off (43), but up to 60% too high where a mode is soft, and over three times too high in rutile.", "pressure_at_this_lattice_GPa": 1.2, "static_permittivity": 5.29, "electronic_permittivity": 1.96}, "structure": {"about": "As relaxed above. The first 42 atoms are the film's.", "cell_in_the_plane_A": [[3.027, 0.0], [0.0, 6.486]], "symbols": "F Mg Mg F F F F Mg Mg F F F F Mg Mg F F F F Mg Mg F F F F Mg Mg F F F F Mg Mg F F F F Mg Mg F F F Nb N Nb N Nb N Nb N Nb N Nb N Nb N Nb N Nb N Nb N", "positions_A": "3.03 3.17 39.22; 0.00 -0.08 37.79; 1.52 3.17 38.09; 1.52 5.18 38.00; 1.52 1.15 38.00; 3.03 3.17 36.67; 3.03 -0.08 35.88; 0.00 3.17 34.70; 1.52 -0.08 34.58; 1.52 1.88 34.65; 1.52 4.45 34.65; 0.00 -0.08 33.32; 0.00 3.17 32.70; 0.00 -0.08 31.36; 1.52 3.17 31.41; 1.52 5.13 31.37; 1.52 1.20 31.38; 0.00 3.17 30.11; 0.00 -0.07 29.40; 0.00 3.17 28.13; 1.52 -0.07 28.11; 1.52 1.89 28.12; 1.52 4.45 28.13; 0.00 -0.08 26.83; 0.00 3.17 26.15; 0.00 -0.07 24.87; 1.52 3.17 24.86; 1.52 5.13 24.86; 1.52 1.21 24.87; 0.00 3.17 23.57; 0.00 -0.06 22.90; 0.00 3.18 21.58; 1.52 6.42 21.63; 1.52 1.90 21.59; 1.52 4.46 21.61; 0.00 6.41 20.34; 0.00 3.21 19.60; 0.00 -0.05 18.39; 1.52 3.19 18.28; 1.52 5.17 18.31; 1.52 1.21 18.38; 0.00 3.14 17.04; 0.00 6.20 6.27; 1.52 4.58 6.00; 1.52 4.58 8.19; 0.00 6.20 8.37; 0.00 6.05 10.63; 1.52 4.49 10.37; 1.52 4.73 12.59; 0.00 6.32 12.80; 0.00 6.27 14.81; 1.52 4.62 14.81; 0.00 2.96 6.27; 1.52 1.34 6.00; 1.52 1.34 8.19; 0.00 2.96 8.37; 0.00 2.88 10.52; 1.52 1.29 10.57; 1.52 1.48 12.88; 0.00 3.07 12.66; 0.00 2.84 14.81; 1.52 1.31 15.19"}, "run_times": ["structure search with the learned potential PET-MAD and D3 (62 atoms): 77 s on 16 vCPUs (Intel Xeon).", "r²SCAN+rVV10 relaxation of the stack in our DFT code (62 atoms): 198 s on 16 vCPUs (AMD EPYC).", "r²SCAN+rVV10 gating of the stack with frozen ions in our DFT code (62 atoms): 166 s on 16 vCPUs (AMD EPYC).", "r²SCAN+rVV10 gating of the stack with relaxed ions in our DFT code (62 atoms): 751 s on 16 vCPUs (AMD EPYC).", "r²SCAN+rVV10 dielectric response of the bulk crystal in our DFT code (6 atoms): 23 s on 16 vCPUs (AMD EPYC)."]}